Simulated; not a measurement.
{"formula": "K3Mg2US6", "space_group": "C2/m", "property": "Bader charges", "method": {"name": "r²SCAN, with Bader's analysis of the density", "program": "our DFT code", "known_error": "In our tests on over 100 crystals, our DFT code's and VASP's mean charges of an element differed by 0.01 e in the median, and by about 0.3 e at most, in perchlorates, where our DFT code's match a calculation with all the electrons."}, "notes": ["A Bader charge is not an oxidation state: in a salt it's usually smaller, and in an alloy it also counts how the atoms share the space.", "Our own script averages the atoms' charges, and gives any maximum of the density on a bond between two like atoms of a non-metal or metalloid to those atoms.", "The values leave out spin–orbit coupling.", "The remaining notes are on the crystal's structure and ground state.", "A partly filled 5f shell has several states in r²SCAN, and a calculation can end in one that is up to 0.1 eV per atom above the lowest, with another gap and another ranking of the magnetic orders.", "The ground state's moments on uranium are the spins alone, without the orbital moments that spin–orbit coupling brings. The real moments on uranium, and their order, may be quite different, or they may vanish.", "r²SCAN puts the filled 5f levels of uranium too high and the empty ones too low, so the real gap may be much wider than r²SCAN's.", "With spin–orbit coupling a gap in r²SCAN is usually too narrow, so it needn't be nearer the real one than the gap without.", "r²SCAN can choose the wrong magnetic order, or give one to a crystal that really has none."], "caution": "The crystal's structure or ground state is in some doubt; see the notes after the results.", "structure": {"cell": {"a": 6.729, "b": 11.659, "c": 7.631, "beta": 107.04}, "sites": [["K", "2a", 0, 0, 0], ["K", "4g", 0, 0.3305, 0], ["Mg", "4h", 0, 0.1664, 0.5], ["U", "2d", 0, 0.5, 0.5], ["S", "4i", 0.2355, 0, 0.6963], ["S", "8j", 0.2304, 0.3349, 0.6954]], "relaxed_in": "r²SCAN", "starting_structure": "a calculated one from the Alexandria database"}, "values": {"mean_charges_e": {"K": 0.8, "Mg": 1.71, "U": 2.22, "S": -1.34}, "mean_basin_volumes_Å3": {"K": 20.6, "Mg": 6.0, "U": 18.3, "S": 32.3}}, "ground_state": {"method": "r²SCAN", "program": "our DFT code", "energy_above_hull_meV_per_atom": 4, "magnetic_order": "ferromagnetic", "kind_of_order_is_decided_in_this_method": false}, "notes_on_the_results": {"notes": ["The remaining notes are on the crystal's structure and ground state.", "The magnetic order is undecided, since the lowest states are too close to rank with confidence."]}, "run_times": {"this_property": ["Our DFT code, r²SCAN single point with Bader charges (12 atoms, 180 k-points, spin-polarised): 48 s on 16 vCPUs (Intel Xeon)."]}}